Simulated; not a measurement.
{"formula": "TaVSn", "space_group": "I4mm", "property": "electric field gradients and quadrupole couplings", "method": {"name": "r²SCAN", "program": "dft", "known_error": "In our tests on 74 crystals, none a known magnet or with a U, 83 quadrupole couplings lay typically 10% from the measured ones, but small ones can be far off, and in four salts with nearly degenerate d orbitals Fe's Mössbauer splittings were mostly 1.6 to 3 times too large."}, "notes": ["The gradients are for atoms at rest. Vzz is the tensor's principal value of largest size. A coupling is the size of eQVzz/h, for the isotope's tabulated quadrupole moment Q (Stone, IAEA, INDC(NDS)-0833, 2021).", "Spin–orbit coupling is left out, which can move the gradients at and beside Ta and Sn. In our tests it moved some heavy elements' by next to nothing, and Bi's in Bi₂Se₃ by over half.", "The gradients are those of the magnetic state, whose order, uneven filling of the orbitals or slight distortion can give a site a gradient or an asymmetry that the structure's symmetry forbids. Where it makes a site's atoms differ, the largest is given. An NQR line leaves out the hyperfine field of that order, which would split it.", "The remaining notes are on the crystal's structure and ground state.", "r²SCAN puts grey tin, the reference for Sn, about 0.1 eV per atom too far below white tin, the metal (against the real difference in Mehl et al., arXiv:2010.07168). So a metal's formation energy can be about 0.1 eV too high for each Sn atom, as our fit to measured intermetallics also finds, with a wide scatter. That changes its energy above the hull only where elemental Sn is a competing phase."], "caution": "Some of these results are doubtful; see the notes after them.", "values": {"sites": {"Ta": {"Vzz_1e21_V_per_m2": -4.0, "asymmetry": 0.0, "isotope": "181Ta", "quadrupole_coupling_size_MHz": 307, "highest_NQR_line_MHz": 65.7}, "V": {"Vzz_1e21_V_per_m2": -0.97, "asymmetry": 0.0, "Vzz_axis": "along c (towards a neighbouring Sn)", "isotope": "51V", "quadrupole_coupling_size_MHz": 1.22, "highest_NQR_line_MHz": 0.26}, "Sn": {"Vzz_1e21_V_per_m2": -8.76, "asymmetry": 0.0}}}, "structure": {"cell": {"a": 3.408, "c": 8.987}, "sites": [["Ta", "2a", 0, 0, 0], ["V", "2a", 0, 0, 0.3566], ["Sn", "2a", 0, 0, 0.6831]], "relaxed_in": "r²SCAN", "starting_structure": "a calculated one from the Alexandria database"}, "ground_state": {"method": "r²SCAN", "program": "dft", "energy_above_hull_meV_per_atom": 94, "magnetic_order": "antiferromagnetic", "kind_of_order_is_decided_in_this_method": false}, "notes_on_the_results": {"notes": ["By Löwdin's projections, V's d orbitals hold 4.01 electrons, and dxy + dx²−y² − (dxz + dyz)/2 − dz² is −0.01, with z along the axis of Vzz. These counts move charge from anions to cations, so they compare only between sites with like neighbours, and to about 0.03 electron. A positive imbalance makes Vzz more positive, but uneven p orbitals, which aren't counted, often outweigh it.", "At Ta and Sn, a coarser mesh of k-points may change the gradient by up to a quarter, or by 0.04 × 10²¹ V/m² where it is small.", "The remaining notes are on the crystal's structure and ground state.", "The magnetic order is undecided, since the lowest states are too close to rank with confidence. DFT often gives a metal weak moments that the real one lacks, so this one's may not be real."]}, "run_times": {"this_property": ["r²SCAN single point with electric field gradients, 2 runs (6 atoms, spin-polarised): 26 s (1,690 k-points) and 65 s (3,888 k-points) on 16 vCPUs (AMD EPYC).", "r²SCAN single point (6 atoms, 2,000 k-points, spin-polarised): 51 s on 16 vCPUs (AMD EPYC).", "Together these used 38 vCPU-minutes."]}}